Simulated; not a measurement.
{"title": "BH₃(g) → BH₂* + H*, at the two atoms of one dimer (bare Ge and bare Ge) on Ge₀.₈₇₅Sn₀.₁₂₅(001)-2×1, strained to the lattice of Ge (−1.9%)", "sort": "dissociative adsorption", "process": "epitaxy on Ge₀.₈₇₅Sn₀.₁₂₅ from the vapour, or its doping, pretreatment or contamination", "equation": "BH₃(g) → BH₂* + H*", "surface": "Ge₀.₈₇₅Sn₀.₁₂₅(001)-2×1, strained to the lattice of Ge (−1.9%): rows of dimers, eight to a cell. It is clean. The site is the two atoms of one dimer (Ge and Ge), which are bare. In the equation, * marks a group on the surface.", "molecules": ["borane"], "series": [{"series": "dissociative adsorption, as the crystal changes (reaction: BH₃(g) → BH₂* + H*; face: (001)-2×1; cover of the other sites: none; strain: that of growth on Ge; at the two atoms of one dimer (bare Ge and bare Ge))", "what_changes": "the crystal", "here": "Ge₀.₈₇₅Sn₀.₁₂₅"}, {"series": "dissociative adsorption, as the reaction changes (crystal: Ge₀.₈₇₅Sn₀.₁₂₅; face: (001)-2×1; cover of the other sites: none; strain: that of growth on Ge; at the two atoms of one dimer (bare Ge and bare Ge))", "what_changes": "the reaction", "here": "BH₃(g) → BH₂* + H*"}], "method": {"slab": "The slab has 7 atomic layers, and was built, before its strain, at the weighted mean of the r²SCAN+rVV10 lattice constants of Ge and Sn. Its atoms are in one fixed random arrangement, apart from the site's, and other arrangements would give other values. Its lowest two layers are held, as is the underside's ending of H. The top's reconstruction and cover were chosen, and weren't tested against others. For this record DFT relaxed all but the 64 held atoms of the slab's 144 (Sn₁₃Ge₉₉H₃₂), in a periodic cell of 16.00 by 16.00 Å at 90° (2.56 nm²) that is 25 Å high.", "dft": "Plane-wave PAW DFT in our DFT code, with a cutoff of 510 eV (around which the plane waves fade out), the single k-point (0.25, 0.25), Gaussian smearing of 0.02 eV and a dipole correction. Each gas is one molecule in a box, at the same cutoff. Structures were converged on r²SCAN+rVV10's own forces, to 0.03 eV/Å unless a doubt says otherwise, by our optimiser, in which a learned potential only chooses the next point. Each energy is then a single point with a search for lower electronic states, magnetic ones included. The values in HSE06-D3(BJ), rev-vdW-DF2 and RPBE are such single points on r²SCAN+rVV10's structures, and not those methods' own minima or saddles. RPBE has no dispersion term, so can put a state that dispersion binds, as it does a large adsorbed molecule, far too high.", "search": "Paths were searched with the potential PET-MAD (PET-MAD-S 1.6, learned from r²SCAN without spin), with D3(BJ) added. From 2 choices of reacting atoms it relaxed 211 poses with the bonds half made, tried to climb from 23 of them to saddles, and drove the bonds from 20 other starts, and found 18 paths, repeats included. Some of those tries were on this slab with its other bare atoms of group IV capped by H, since the potential can let them catch the fragments. A saddle from there was only a first guess on the bare slab. 4 of the lowest paths were then tried in DFT. The record gives one that runs downhill from the gas if there is one, and otherwise the lowest, preferring those without side reactions. Each saddle has a negative curvature in DFT, and was followed down on both sides. A lower path, or another reaction altogether, may exist. Any barrier between the gas and the path's start wasn't searched for in DFT.", "zero_point_terms": "They are harmonic, from the vibrations of 10 atoms at and around the reacting bonds, with all the others held. Each is for r²SCAN+rVV10's own states, and needn't suit a method whose value is between others.", "warnings": "The optimiser's points go through the program's interface for dynamics, which can warn of a trajectory's energy whenever the search jumps to an unrelated structure. A real change of electronic state at a given structure shows against its single point, and is then listed as a doubt."}, "known_errors": ["This sort of step missed our check against measurements. Against 3 measured activation energies of hydrides' and HCl's sticking on Si(001) and Ge(001), with zero-point terms added and the lowest of our mechanisms for each, r²SCAN+rVV10 was off by 0.33 eV on average (98% of their mean size), and too low in each. On the same structures the error was 0.26 eV (77%) in HSE06-D3(BJ), 0.21 eV (62%) in rev-vdW-DF2, 0.19 eV (57%) in RPBE. An apparent activation energy of sticking is only a rough measure of the saddle's energy from the gas.", "In 94 random steps of this kind, a second search with two to four times the tries found a path more than 0.1 eV lower, or one with no barrier, in 6, where barriers averaged 1.0 eV. Six slower ones hadn't ended, and neither search can find a mechanism that wasn't among its routes.", "On our structures, mostly of non-metals, VASP's single points repeated 133 of r²SCAN+rVV10's barriers to 0.008 eV on average (1% of their mean size), and 159 reaction energies to 0.012 eV (1%). A finer k-mesh moved such values by under 0.01 eV on average (under 1%), and by 0.17 eV at most.", "Energies are electronic ones, extrapolated to no smearing, with no zero-point, thermal or entropy terms and no spin–orbit coupling. They hold for this slab and coverage, and the slab's size wasn't varied for this case."], "doubts": ["Some of these results are doubtful; see the notes after them."], "reacting_bonds": {"site_and_mechanism": "BH₂ goes to a surface Ge atom and H to the other", "bonds_to_form": ["B145–Ge12", "H146–Ge11"], "bonds_to_break": ["B145–H146"]}, "outcome": "One saddle was found on the path.", "values": [{"quantity": "barrier", "definition": "The energy of the saddle less that of the path's start.", "eV": {"r²SCAN+rVV10": 0.14, "HSE06-D3(BJ)": 0.14, "rev-vdW-DF2": 0.19, "RPBE": 0.2}, "agreement": "The slab's 3 methods with dispersion span 0.05 eV, or 36% of r²SCAN+rVV10's value.", "zero_point_term_to_add_eV": {"r²SCAN+rVV10": -0.05}}, {"quantity": "saddle's energy from the gas", "definition": "The energy of the saddle less that of the reactants apart. It's negative where the saddle lies below the gas's level.", "eV": {"r²SCAN+rVV10": -1.33, "HSE06-D3(BJ)": -1.28, "rev-vdW-DF2": -0.97, "RPBE": -0.67}, "agreement": "The slab's 3 methods with dispersion agree on the sign, and span 0.36 eV, or 27% of r²SCAN+rVV10's value. RPBE, without dispersion, has the same sign as r²SCAN+rVV10.", "zero_point_term_to_add_eV": {"r²SCAN+rVV10": 0.03}}, {"quantity": "reverse barrier", "definition": "The energy of the saddle less that of the path's end.", "eV": {"r²SCAN+rVV10": 0.11, "HSE06-D3(BJ)": 0.12, "rev-vdW-DF2": 0.17, "RPBE": 0.15}, "agreement": "The slab's 3 methods with dispersion span 0.06 eV, or 55% of r²SCAN+rVV10's value.", "zero_point_term_to_add_eV": {"r²SCAN+rVV10": -0.02}}, {"quantity": "adsorption energy", "definition": "The energy of the path's start less that of the reactants apart. It's negative where the gas binds. In that state Ge12–B145 formed already, though none of the step's bonds has parted. Only places near the reacting sites were searched.", "eV": {"r²SCAN+rVV10": -1.46, "HSE06-D3(BJ)": -1.42, "rev-vdW-DF2": -1.17, "RPBE": -0.87}, "agreement": "The slab's 3 methods with dispersion agree on the sign, and span 0.29 eV, or 20% of r²SCAN+rVV10's value. RPBE, without dispersion, has the same sign as r²SCAN+rVV10.", "zero_point_term_to_add_eV": {"r²SCAN+rVV10": 0.09}}, {"quantity": "reaction energy", "definition": "The energy of the path's end less that of the reactants apart. It's negative where the step releases energy. The product is the minimum in which this path ends, and may not be the lowest.", "eV": {"r²SCAN+rVV10": -1.44, "HSE06-D3(BJ)": -1.4, "rev-vdW-DF2": -1.14, "RPBE": -0.81}, "agreement": "The slab's 3 methods with dispersion agree on the sign, and span 0.30 eV, or 21% of r²SCAN+rVV10's value. RPBE, without dispersion, has the same sign as r²SCAN+rVV10.", "zero_point_term_to_add_eV": {"r²SCAN+rVV10": 0.06}}], "rate_constants": {"about": "log₁₀ of rates in s⁻¹ over one saddle at one site, by harmonic transition-state theory. Each takes its method's energies, and r²SCAN+rVV10's quantum vibrations of the atoms that the zero-point terms cover, with those under 50 cm⁻¹ raised to that. The spread is that of the methods with dispersion. It isn't the whole error, since tunnelling, other paths, anharmonic motion and the other atoms' entropy are left out. None is given where a barrier is too low for the theory, or from a molecule that the method binds by under 3kT. They haven't been checked against measurements, and aren't rates of growth or etching.", "tables": [{"of": "From the path's start over the saddle. The molecule can desorb instead, so this doesn't rank gases by how readily they react.", "rates": [{"celsius": 300, "log10_per_second": {"r²SCAN+rVV10": 12.0, "HSE06-D3(BJ)": 12.0, "rev-vdW-DF2": 11.5, "RPBE": 11.5}, "spread_in_decades": 0.5}, {"celsius": 400, "log10_per_second": {"r²SCAN+rVV10": 12.2, "HSE06-D3(BJ)": 12.2, "rev-vdW-DF2": 11.8, "RPBE": 11.7}, "spread_in_decades": 0.4}, {"celsius": 500, "log10_per_second": {"r²SCAN+rVV10": null, "HSE06-D3(BJ)": 12.3, "rev-vdW-DF2": 11.9, "RPBE": 11.9}}]}, {"of": "Backwards from the path's end over the saddle.", "rates": [{"celsius": 300, "log10_per_second": {"r²SCAN+rVV10": 12.0, "HSE06-D3(BJ)": 11.9, "rev-vdW-DF2": 11.5, "RPBE": 11.7}, "spread_in_decades": 0.5}, {"celsius": 400, "log10_per_second": {"r²SCAN+rVV10": 12.1, "HSE06-D3(BJ)": 12.1, "rev-vdW-DF2": 11.7, "RPBE": 11.9}, "spread_in_decades": 0.4}, {"celsius": 500, "log10_per_second": {"r²SCAN+rVV10": 12.2, "HSE06-D3(BJ)": 12.2, "rev-vdW-DF2": 11.9, "RPBE": 12.0}, "spread_in_decades": 0.3}]}]}, "states": {"about": "All of these are r²SCAN+rVV10's, unless a key names another method. An atom's number is its place in the cell, and a bonded neighbour is any atom within about 1.3 times the sum of the covalent radii, which at a saddle can be a mere contact. Energies count from the surface before the step, with any arriving gas far away. An imaginary wavenumber is from DFT's curvature along a direction that the optimiser's model gave, so its size is a lower limit. Stiff vibrations are the harmonic ones above 1300 cm⁻¹, of the atoms around the reacting bonds alone. Bader's charges are left out where their basins were doubtful, and on a slab with covalent bonds between like atoms, where their signs can mislead. Löwdin's are on another scale, and are too positive by the electrons that their orbitals miss, as their mean shows. A slab's gap and edges are those of the whole thin slab at its k-points, surface states and underside included, so they aren't the material's own. Those points omit Γ, so they can overstate even the slab's gap, and serve only to compare states. Where a molecule has no bound empty level, its LUMO is a state of its box. The dipole is the whole cell's, and is positive where its positive end is on top.", "in_order": [{"state": "the surface before the step", "is": "a minimum", "bonded_neighbours_Å": {"Ge11": "Ge27 2.41, Ge12 2.51, Sn23 2.60", "Ge12": "Ge11 2.51, Ge24 2.52, Ge28 2.54"}, "loewdin_charges_e": {"Ge11": 0.14, "Ge12": -0.07, "mean of all atoms": 0.03}, "gap_eV": {"r²SCAN+rVV10": 0.67, "HSE06-D3(BJ)": 1.02}, "band_edges_from_the_vacuum_eV": {"r²SCAN+rVV10": {"highest_filled": -5.02, "lowest_empty": -4.35}, "HSE06-D3(BJ)": {"highest_filled": -5.11, "lowest_empty": -4.09}}, "dipole_e_Å": 0.01}, {"state": "the arriving gas", "is": "a molecule of BH₃", "lengths_Å": {"B145–H146": 1.19}, "stiff_vibrations_per_cm": [2560, 2691, 2692], "bonded_neighbours_Å": {"B145": "H147 1.19, H148 1.19, H146 1.19", "H146": "B145 1.19"}, "loewdin_charges_e": {"B145": 0.02, "H146": 0.06, "mean of all atoms": 0.05}, "homo_lumo_gap_eV": {"r²SCAN+rVV10": 6.27, "HSE06-D3(BJ)": 7.17}}, {"state": "the path's start", "is": "a minimum", "energy_eV": -1.46, "lengths_Å": {"B145–Ge12": 2.12, "H146–Ge11": 1.71, "B145–H146": 1.37}, "stiff_vibrations_per_cm": [1464, 1532, 2531, 2638], "bonded_neighbours_Å": {"Ge11": "H146 1.71, B145 2.36, Ge27 2.42, Ge12 2.51, Sn23 2.62", "Ge12": "B145 2.12, Ge24 2.45, Ge28 2.46, Ge11 2.51", "B145": "H148 1.20, H147 1.20, H146 1.37, Ge12 2.12, Ge11 2.36", "H146": "B145 1.37, Ge11 1.71"}, "loewdin_charges_e": {"Ge11": 0.17, "Ge12": 0.11, "B145": -0.44, "H146": 0.1, "mean of all atoms": 0.03}, "gap_eV": {"r²SCAN+rVV10": 0.69, "HSE06-D3(BJ)": 1.04}, "dipole_e_Å": -0.11, "other_bonds_since_the_reactants": "Ge11–B145 formed"}, {"state": "the saddle", "is": "a saddle", "energy_eV": -1.33, "lengths_Å": {"B145–Ge12": 2.02, "H146–Ge11": 1.58, "B145–H146": 1.94}, "angles_deg": {"H146–B145–Ge12": 106, "B145–H146–Ge11": 91}, "imaginary_wavenumber_per_cm": 352, "stiff_vibrations_per_cm": [1904, 2567, 2678], "bonded_neighbours_Å": {"Ge11": "H146 1.58, Ge27 2.42, Ge12 2.56, B145 2.53, Sn23 2.61", "Ge12": "B145 2.02, Ge24 2.44, Ge28 2.45, Ge11 2.56", "B145": "H148 1.19, H147 1.19, Ge12 2.02, Ge11 2.53", "H146": "Ge11 1.58"}, "loewdin_charges_e": {"Ge11": 0.07, "Ge12": 0.15, "B145": -0.31, "H146": 0.04, "mean of all atoms": 0.03}, "gap_eV": {"r²SCAN+rVV10": 0.69, "HSE06-D3(BJ)": 1.04}, "dipole_e_Å": -0.07}, {"state": "the path's end", "is": "a minimum", "energy_eV": -1.44, "lengths_Å": {"B145–Ge12": 1.99, "H146–Ge11": 1.55, "B145–H146": 2.91}, "stiff_vibrations_per_cm": [2002, 2505, 2594], "bonded_neighbours_Å": {"Ge11": "H146 1.55, B145 2.17, Ge27 2.42, Sn23 2.60", "Ge12": "B145 1.99, Ge24 2.43, Ge28 2.45", "B145": "H148 1.20, H147 1.20, Ge12 1.99, Ge11 2.17", "H146": "Ge11 1.55"}, "loewdin_charges_e": {"Ge11": 0.17, "Ge12": 0.41, "B145": -0.58, "H146": -0.02, "mean of all atoms": 0.03}, "gap_eV": {"r²SCAN+rVV10": 0.67, "HSE06-D3(BJ)": 1.02}, "dipole_e_Å": -0.16, "other_bonds_since_the_reactants": "Ge11–B145 formed, and Ge11–Ge12 parted"}]}, "structures": {"about": "Positions in Å of the reacting groups and the atoms that hold them, with the vacuum along +z. The slab is periodic in its plane, so two bonded atoms may be printed a cell apart. The minima and saddles are r²SCAN+rVV10's.", "the path's start": "Ge11 8.98 8.22 15.55; Ge12 11.46 8.11 15.90; Sn23 8.05 5.93 14.69; Ge24 11.85 6.02 14.67; Ge27 8.29 10.31 14.53; Ge28 11.99 10.04 14.48; B145 10.18 8.30 17.58; H146 8.86 8.37 17.25; H147 10.33 9.38 18.08; H148 10.20 7.29 18.22", "the saddle": "Ge11 8.85 8.23 15.72; Ge12 11.40 8.10 15.83; Sn23 8.07 5.97 14.68; Ge24 11.85 6.00 14.66; Ge27 8.30 10.27 14.53; Ge28 11.99 10.05 14.47; B145 10.51 8.29 17.63; H146 8.60 8.38 17.27; H147 10.45 9.39 18.09; H148 10.32 7.30 18.26", "the path's end": "Ge11 8.37 8.29 16.02; Ge12 11.47 8.08 15.82; Sn23 8.01 6.07 14.70; Ge24 11.92 5.99 14.65; Ge27 8.26 10.18 14.53; Ge28 12.02 10.05 14.47; B145 10.13 8.20 17.29; H146 7.25 8.51 17.07; H147 10.11 9.26 17.85; H148 10.03 7.17 17.91"}, "notes_on_the_results": {"doubts": ["By the path's end, Ge11–Ge12 parted too. The equation doesn't show that, and the energies include it."]}, "run_times": ["relaxations with the learned potential PET-MAD and D3(BJ) (144 atoms): 93 s on 8 vCPUs (AMD EPYC).", "r²SCAN+rVV10 relaxation in our DFT code, with the learned potential PET-MAD choosing the steps, 7 runs (144 to 148 atoms): 124 to 275 s each on 16 vCPUs (AMD EPYC).", "r²SCAN+rVV10 single point in our DFT code, with a search for lower electronic states, 10 runs (144 to 148 atoms): 219 to 772 s each on 16 vCPUs (AMD EPYC, Intel Xeon).", "search for the step's paths with the learned potential PET-MAD and D3(BJ), 2 runs (148 to 162 atoms): 2,877 to 3,117 s each on 16 vCPUs (AMD EPYC).", "r²SCAN+rVV10 relaxation of a molecule in our DFT code, with the learned potential PET-MAD choosing the steps (4 atoms): 18 s on 8 vCPUs (AMD EPYC).", "r²SCAN+rVV10 single point of a molecule in our DFT code, with a search for lower electronic states (4 atoms): 20 s on 8 vCPUs (AMD EPYC).", "r²SCAN+rVV10 search for saddles and their ends in our DFT code, with the learned potential PET-MAD choosing the steps (148 atoms): 3,839 s on 16 vCPUs (AMD EPYC).", "rev-vdW-DF2 single point of a molecule in our DFT code, with a search for lower electronic states (4 atoms): 9 s on 8 vCPUs (AMD EPYC).", "RPBE single point of a molecule in our DFT code, with a search for lower electronic states (4 atoms): 6 s on 8 vCPUs (AMD EPYC).", "HSE06-D3(BJ) single point of a molecule in our DFT code, with a search for lower electronic states (4 atoms): 12 s on 8 vCPUs (AMD EPYC).", "rev-vdW-DF2 single point in our DFT code, with a search for lower electronic states (144 atoms): 269 s on 16 vCPUs (AMD EPYC).", "RPBE single point in our DFT code, with a search for lower electronic states (144 atoms): 300 s on 16 vCPUs (Intel Xeon).", "HSE06-D3(BJ) single point in our DFT code, with a search for lower electronic states (144 atoms): 34 s on one H200.", "rev-vdW-DF2 single points on 3 structures in our DFT code, with a search for lower electronic states (148 atoms): 1,744 s on 16 vCPUs (Intel Xeon).", "RPBE single points on 3 structures in our DFT code, with a search for lower electronic states (148 atoms): 2,557 s on 16 vCPUs (Intel Xeon).", "a run of our DFT code that needed more memory (148 atoms): 1,959 s on 16 vCPUs (Intel Xeon).", "HSE06-D3(BJ) single points on 3 structures in our DFT code, with a search for lower electronic states (148 atoms): 128 s on one H100.", "r²SCAN+rVV10 force constants by finite differences in our DFT code, 4 runs (144 to 148 atoms): 788 to 6,144 s each on 16 vCPUs (AMD EPYC, Intel Xeon).", "r²SCAN+rVV10 force constants by finite differences in our DFT code (4 atoms): 39 s on 8 vCPUs (AMD EPYC)."]}